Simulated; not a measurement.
{"formula": "ZnTaO3", "space_group": "P-1", "property": "surface energy and band edges", "of": {"face": "(0 0 1)", "termination": "O, with TaO at 0.50 Å beneath it as cut"}, "method": {"name": "r²SCAN on a slab, with HSE06 for the band edges that are marked so", "program": "dft", "known_error": "In our tests on ten faces, ionisation energies were on average 0.4 eV off in HSE06 and 0.8 in r²SCAN, and up to 1.1 and 1.7 too low (MgO), and seven faces' affinities 0.3 and 0.4 eV off on average, and up to 0.9 and 1.2; the surface energy is untested."}, "notes": ["The band edges are the crystal's own, and leave out the face's states in the gap.", "The cut breaks 13.4 Ta–O (2.21 Å) bonds per nm², for the two new faces together.", "The slab is bare and stoichiometric. A learned potential (PET-OMat) chose its cut and starting positions, from which r²SCAN relaxed it, with its middle held. A reconstruction may have been missed.", "The values leave out spin–orbit coupling.", "The remaining notes are on the crystal's structure and ground state.", "The gap of an oxide of Zn, Cd, In or tetravalent Sn in r²SCAN is often half the real one."], "values": {"surface_energy_J_per_m2": 0.83, "ionisation_energy_eV": 6.29, "electron_affinity_eV": 4.19, "ionisation_energy_hse06_eV": 6.61, "electron_affinity_hse06_eV": 3.93, "gap_at_face_eV": 1.61, "filled_surface_states_above_valence_top_eV": 0.49, "tensile_surface_stress_averaged_over_directions_N_per_m": 3.8, "outer_atoms_move_out_from_slab_middle_A": {"O": -0.15}}, "structure": {"cell": {"a": 3.841, "b": 3.895, "c": 9.362, "alpha": 89.49, "beta": 78.11, "gamma": 87.16}, "sites": [["Zn", "2i", 0.223, 0.2854, 0.0046], ["Ta", "2i", 0.3246, 0.9655, 0.3519], ["O", "2i", 0.2027, 0.0055, 0.5926], ["O", "2i", 0.3285, 0.4876, 0.3537], ["O", "2i", 0.4244, 0.9919, 0.1449]], "relaxed_in": "r²SCAN", "starting_structure": "a calculated one from the Alexandria database", "slab": {"atoms": 30, "thickness_A": 27.5, "surface_cell": {"a": 3.84, "b": 3.89, "gamma": 87.2}}}, "ground_state": {"method": "r²SCAN", "program": "dft", "energy_above_hull_meV_per_atom": 122, "magnetic_order": "none"}, "run_times": {"this_property": ["The learned potential PET-OMat, first guess at the structure, which DFT may not use (10 atoms): 11 s on 4 vCPUs (AMD EPYC).", "The learned potential PET-OMat, screening and relaxations of candidate slabs, 3 runs (at most 128 atoms): from 79 s (1 face) to 7.9 min (13 faces) on 16 vCPUs (AMD EPYC), summing to 11 min.", "r²SCAN relaxation in a fixed cell (40 atoms, 10 k-points, cell with vacuum, 7 steps): 79 s on 4 vCPUs (Intel Xeon Platinum 8488C).", "r²SCAN single point, 2 runs: 14 s (10 atoms, 96 k-points) and 39 s (40 atoms, 12 k-points, cell with vacuum) on 4 vCPUs (Intel Xeon).", "r²SCAN relaxation in a fixed cell, 5 runs (cell with vacuum): from 9 s (20 atoms, 25 k-points, 4 steps) to 39 s (60 atoms, 10 k-points, 9 steps) on 16 vCPUs (AMD EPYC), summing to 2.2 min.", "r²SCAN single point, 6 runs (cell with vacuum): from 8 s (20 atoms, 36 k-points) to 28 s (60 atoms, 12 k-points) on 16 vCPUs (AMD EPYC), summing to 1.7 min.", "r²SCAN single point, 4 runs: from 9 s (10 atoms, 108 k-points) to 22 s (30 atoms, 8 k-points, cell with vacuum) on 4 vCPUs (AMD EPYC), summing to 55 s.", "r²SCAN single point with band energies, 3 runs (cell with vacuum): from 28 s (30 atoms, 36 k-points, bands at 56 k-points) to 59 s (60 atoms, 12 k-points, bands at 26 k-points) on 16 vCPUs (AMD EPYC), summing to 2.1 min.", "r²SCAN single point with band energies, 2 runs (10 atoms, bands at 1 k-point): 6 s (60 k-points) and 10 s (72 k-points) on 4 vCPUs (AMD EPYC).", "HSE06 single point with band energies (10 atoms, 72 k-points, bands at 5 k-points): 9 s on 16 vCPUs (AMD EPYC).", "HSE06 single point, 3 runs (cell with vacuum): from 32 s (20 atoms, 16 k-points) to 79 s (40 atoms, 8 k-points) on 16 vCPUs (AMD EPYC), summing to 2.7 min.", "Together these used 5.5 vCPU-hours.", "These runs were for 3 cuts of its faces together."]}}